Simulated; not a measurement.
{"formula": "Cd3AsI3", "space_group": "Pm", "property": "refractive index and optical absorption", "method": {"name": "r²SCAN+rVV10 by independent particles, moved to HSE06's gap, without excitons, local fields, phonons or spin–orbit coupling", "program": "dft", "known_error": "In our tests on 54 crystals with direct gaps over 1.2 eV, it missed the refractive index measured below the gap by 3% on average, while Abbe numbers were about a quarter too high, and absorption near the edge was often only half the measured."}, "notes": ["If p, d or f levels of I form a band edge, spin–orbit coupling mixes them, which can shrink the spread between polarisations.", "The onsets share the error of HSE06's gap. In our tests on 150 semiconductors to which it gave 1 to 4 eV, HSE06 missed the measured gap by 0.3 eV on average, and was up to about 1 eV too narrow in ionic ones.", "The remaining notes are on the crystal's structure and ground state.", "The gap in r²SCAN+rVV10 is typically 20 to 30% too narrow, by our tests."], "caution": "Some of these results are doubtful; see the notes after them.", "values": {"refractive_index_at_long_wavelengths": 2.34, "electronic_permittivity": 5.46, "refractive_index_at_589_nm": 2.62, "refractive_index_at_589_nm_by_polarisation": {"at 20° from a": 2.54, "along b": 2.66, "at 20° from c": 2.66}, "birefringence_at_long_wavelengths": 0.026, "birefringence_at_589_nm": 0.121, "abbe_number": null, "onset_of_direct_absorption_at_1_per_μm_eV": 1.97, "onset_above_band_gap_eV": 0.11, "onset_of_direct_absorption_at_10_per_μm_eV": 2.93, "direct_absorption_at_589_nm_per_μm": 2.0, "efficiency_of_an_ideal_solar_cell_0.5_μm_thick_by_direct_absorption_percent": 22.1}, "structure": {"cell": {"a": 7.355, "b": 4.53, "c": 7.696, "beta": 90.32}, "sites": [["Cd", "1a", 0, 0, 0], ["Cd", "1a", 0.4744, 0, 0.7452], ["Cd", "1b", 0.0367, 0.5, 0.5704], ["As", "1a", 0.1307, 0, 0.6947], ["I", "1a", 0.6283, 0, 0.0808], ["I", "1b", 0.1459, 0.5, 0.2007], ["I", "1b", 0.632, 0.5, 0.5522]], "relaxed_in": "r²SCAN+rVV10", "starting_structure": "a calculated one from the Materials Project"}, "ground_state": {"method": "r²SCAN+rVV10", "program": "dft", "energy_above_hull_meV_per_atom": 15, "magnetic_order": "none"}, "notes_on_the_results": {"notes": ["Every transition is moved up by 0.43 eV, which makes the least direct gap 1.85 eV, as in HSE06. That is also its band gap.", "The transition across r²SCAN+rVV10's least direct gap, at Γ, is allowed: its Kane energy 2|p|²/m is 2.89 eV, as a mean over polarisations.", "Some polarisation reaches 1 per μm at 1.87 eV, and at 2.44 eV all of them do, a spread of 0.57 eV. The first polarisation lies along b and the last at 19° from a, 90° apart.", "Up to 9 eV, the mean ε₂, smoothed by 0.1 eV, has peaks of 6.6 at 4.2 eV and 7.1 at 5.7 eV.", "Light of 589 nm lies above the direct gap, so the index there is the real part of a complex one, which we haven't tested and which can change fast with the wavelength. The mean index rises by 0.1120 from 656 to 486 nm, for an Abbe number of 14.5, which doesn't count, since the crystal absorbs at or near those wavelengths.", "Sunlight (AM1.5G) offers 18.2 mA/cm² above the band gap of 1.85 eV, of which a film 500 nm thick on a mirror, with no reflection at its front, absorbs 15.5. With only the radiative loss of a perfect absorber with that gap, a film's efficiency would be 22.1%.", "Spin–orbit coupling, which is left out, narrows the least direct gap by 0.07 eV, and may move the onsets by as much."]}, "run_times": {"this_property": ["HSE06 single point with band energies (7 atoms, 72 k-points, bands at 2 k-points): 24 s on 16 vCPUs (AMD EPYC).", "r²SCAN+rVV10 single point with independent-particle optics (7 atoms, 60 k-points, 30-point k-mesh for the optics, 107 bands, k·p interpolation between the k-points): 72 s on 4 vCPUs (Intel Xeon).", "r²SCAN+rVV10 single point with independent-particle optics (7 atoms, 60 k-points, 1 k-point for the optics, 13 empty bands): 49 s on 4 vCPUs (Intel Xeon).", "Together these used 14 vCPU-minutes."]}}